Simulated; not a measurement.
{"formula": "Rh6AuZn5", "space_group": "Immm", "property": "Bader charges", "method": {"name": "r²SCAN, with Bader's analysis of the density", "program": "our DFT code", "known_error": "In our tests on over 100 crystals, our DFT code's and VASP's mean charges of an element differed by 0.01 e in the median, and by about 0.3 e at most, in perchlorates, where our DFT code's match a calculation with all the electrons."}, "notes": ["A Bader charge is not an oxidation state: in a salt it's usually smaller, and in an alloy it also counts how the atoms share the space.", "Our own script averages the atoms' charges, and gives any maximum of the density on a bond between two like atoms of a non-metal or metalloid to those atoms.", "Electrons between the atoms, as in an electride, count as an atom's unless the density has a maximum there.", "The values leave out spin–orbit coupling."], "values": {"mean_charges_e": {"Rh": -0.35, "Au": -0.33, "Zn": 0.48}, "mean_basin_volumes_Å3": {"Rh": 15.9, "Au": 16.6, "Zn": 10.6}}, "structure": {"cell": {"a": 4.255, "b": 6.091, "c": 12.735}, "sites": [["Rh", "4g", 0, 0.2676, 0], ["Rh", "8l", 0, 0.2413, 0.3301], ["Au", "2b", 0, 0.5, 0.5], ["Zn", "2c", 0.5, 0.5, 0], ["Zn", "4i", 0, 0, 0.1616], ["Zn", "4j", 0.5, 0, 0.3299]], "relaxed_in": "r²SCAN", "starting_structure": "a calculated one from the Alexandria database"}, "ground_state": {"method": "r²SCAN", "program": "our DFT code", "energy_above_hull_meV_per_atom": 68, "magnetic_order": "none"}, "run_times": {"this_property": ["Our DFT code, r²SCAN single point with Bader charges (12 atoms, 540 k-points): 68 s on 4 vCPUs (Intel Xeon)."]}}